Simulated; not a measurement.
{"formula": "Y2MnCrO6", "space_group": "P2_1/c", "property": "phonon spectrum", "method": {"name": "harmonic phonons by finite displacements in r²SCAN+U", "program": "Our DFT code for the forces and phonopy 4.13 for the interpolation, with our own scripts for the force constants and sums", "known_error": "In our tests of r²SCAN, 11 of 136 crystals with a measured structure had an imaginary mode, and in 7 crystals whose lowest mode was at 20i to 73i cm⁻¹, VASP's lay within 9 cm⁻¹ of it."}, "notes": ["Its magnetic state has less symmetry than its space group, as has any distortion that comes with it, which can split modes, and where it makes two kinds of one named point, the softer is listed.", "The LO–TO splitting is from Born charges and ε∞ found by perturbation theory in our DFT code with PBEsol+U, on the crystal as relaxed in PBEsol+U, with a U of 2.8 eV on Cr and 3.9 eV on Mn, so the longitudinal modes and the highest frequency are less sure than the rest.", "The optical frequencies at Γ are without the shift of the longitudinal modes.", "The zone's boundary is listed only where a wave doubles the cell.", "A negative frequency is an imaginary one.", "Wavevectors q are in the reciprocal axes of the conventional cell.", "The remaining notes are on the crystal's structure and ground state.", "In our tests on oxides, the gap in r²SCAN with a U missed measured ones by 0.5 eV on average, and was about as often too wide as too narrow.", "r²SCAN+U can choose the wrong magnetic order, or give one to a crystal that really has none."], "caution": "Some of these results are doubtful; see the notes after them.", "structure": {"cell": {"a": 5.291, "b": 5.679, "c": 9.047, "beta": 125.21}, "sites": [["Y", "4e", 0.2696, 0.0741, 0.7506], ["Mn", "2a", 0, 0, 0], ["Cr", "2d", 0.5, 0, 0.5], ["O", "4e", 0.1359, 0.0373, 0.2445], ["O", "4e", 0.2534, 0.6838, 0.0568], ["O", "4e", 0.3649, 0.1953, 0.0524]], "relaxed_in": "r²SCAN+U (U = 1.7 eV on Mn and 1 eV on Cr)", "starting_structure": "a calculated one from the Materials Project"}, "values": {"has_imaginary_modes": true, "most_imaginary_frequency_cm-1": -36, "most_imaginary_at": "q = (0, 1/3, 0)", "highest_frequency_cm-1": 706, "optical_frequencies_at_gamma_cm-1": [115, 130, 146, 149, 151, 168, 177, 183, 186, 194, 198, 211, 215, 230, 236, 262, 272, 275, 283, 283, 297, 306, 309, 313, 332, 332, 341, 343, 352, 354, 362, 370, 376, 387, 402, 410, 417, 422, 432, 449, 473, 474, 497, 499, 506, 514, 516, 535, 536, 549, 550, 561, 583, 590, 626, 669, 672], "highest_longitudinal_frequency_at_gamma_cm-1": 695, "frequencies_at_zone_boundary_cm-1": {"q = (0, 1/2, 0)": [26, 26, 116, 116, 144, 144, 148, 148, 161, 163, 169, 169, 175, 175, 216, 218, 240, 240, 248, 249, 266, 268, 278, 279, 298, 300, 308, 308, 330, 334, 350, 350, 381, 381, 384, 384, 403, 403, 419, 426, 444, 446, 468, 470, 472, 477, 520, 521, 525, 526, 542, 546, 558, 559, 585, 585, 643, 644, 670, 672], "q = (1/2, 0, 1/2)": [43, 43, 111, 111, 122, 122, 146, 146, 161, 161, 183, 183, 191, 191, 224, 224, 239, 239, 249, 249, 266, 266, 283, 283, 286, 286, 322, 322, 327, 327, 337, 337, 367, 367, 377, 377, 405, 405, 410, 410, 438, 438, 461, 461, 484, 484, 503, 503, 535, 535, 551, 551, 565, 565, 583, 583, 643, 643, 674, 674], "q = (0, 1/2, 1/2)": [56, 56, 95, 95, 120, 120, 127, 127, 178, 178, 180, 180, 198, 198, 237, 237, 244, 244, 251, 251, 271, 271, 279, 279, 289, 289, 294, 294, 340, 340, 345, 345, 378, 378, 389, 389, 397, 397, 429, 429, 440, 440, 460, 460, 480, 480, 521, 521, 529, 529, 532, 532, 558, 558, 563, 563, 662, 662, 692, 692], "q = (1/2, 0, 0)": [78, 88, 121, 122, 122, 129, 132, 133, 148, 153, 154, 160, 210, 214, 225, 233, 247, 247, 248, 256, 262, 272, 277, 279, 282, 283, 300, 303, 333, 335, 343, 345, 358, 359, 370, 385, 395, 398, 417, 432, 436, 437, 464, 466, 474, 489, 502, 502, 527, 531, 541, 552, 564, 566, 570, 580, 651, 663, 684, 692], "q = (0, 0, 1/2)": [86, 86, 98, 98, 131, 131, 152, 152, 162, 162, 176, 176, 193, 193, 218, 218, 256, 256, 265, 265, 272, 272, 282, 282, 314, 314, 321, 321, 339, 339, 342, 342, 370, 370, 376, 376, 394, 394, 413, 413, 433, 433, 481, 481, 491, 491, 506, 506, 516, 516, 531, 531, 548, 548, 564, 564, 654, 654, 705, 705], "q = (1/2, 1/2, 1/2)": [103, 103, 125, 125, 128, 128, 143, 143, 158, 158, 189, 189, 207, 207, 215, 215, 236, 236, 243, 243, 267, 267, 272, 272, 290, 290, 301, 301, 335, 335, 366, 366, 390, 390, 394, 394, 426, 426, 428, 428, 440, 440, 457, 457, 486, 486, 498, 498, 531, 531, 543, 543, 575, 575, 591, 591, 617, 617, 668, 668], "q = (1/2, 1/2, 0)": [104, 105, 120, 121, 124, 125, 133, 134, 171, 173, 178, 180, 217, 218, 223, 224, 231, 232, 255, 255, 263, 264, 270, 271, 300, 300, 306, 308, 321, 322, 364, 370, 391, 392, 401, 402, 406, 411, 427, 428, 447, 447, 457, 457, 478, 479, 493, 496, 526, 528, 552, 552, 559, 560, 570, 573, 647, 651, 680, 685]}, "dispersion_cm-1": {"(ζ, 0, 0)": {"ζ = 0": [0, 0, 0, 115, 130, 146, 149, 151, 168, 183, 186, 193, 194, 207, 215, 230, 231, 236, 262, 272, 275, 283, 297, 298, 309, 311, 313, 332, 341, 343, 347, 352, 355, 362, 370, 377, 387, 410, 413, 417, 422, 432, 473, 474, 495, 498, 499, 514, 515, 524, 535, 536, 549, 550, 574, 590, 626, 651, 669, 672], "ζ = 1/4*": [35, 73, 116, 119, 130, 133, 135, 139, 156, 171, 172, 190, 203, 210, 214, 219, 230, 242, 249, 256, 264, 284, 285, 291, 298, 308, 312, 319, 334, 335, 340, 348, 354, 370, 375, 376, 394, 398, 406, 422, 437, 440, 467, 474, 479, 485, 504, 507, 525, 526, 538, 547, 561, 561, 570, 580, 645, 649, 679, 686], "ζ = 1/2": [78, 88, 121, 122, 122, 129, 132, 133, 148, 153, 154, 160, 210, 214, 225, 233, 247, 247, 248, 256, 262, 272, 277, 279, 282, 283, 300, 303, 333, 335, 343, 345, 358, 359, 370, 385, 395, 398, 417, 432, 436, 437, 464, 466, 474, 489, 502, 502, 527, 531, 541, 552, 564, 566, 570, 580, 651, 663, 684, 692]}, "(0, ζ, 0)": {"ζ = 0": [0, 0, 0, 115, 132, 146, 149, 151, 168, 177, 183, 186, 194, 198, 211, 215, 230, 243, 262, 272, 283, 283, 295, 297, 306, 310, 313, 332, 334, 341, 343, 352, 354, 364, 370, 378, 402, 409, 417, 422, 431, 449, 449, 474, 497, 499, 502, 506, 516, 522, 536, 549, 550, 561, 583, 590, 626, 641, 669, 672], "ζ = 1/4*": [-30, 65, 96, 111, 120, 145, 150, 154, 161, 171, 173, 177, 181, 199, 215, 226, 228, 236, 248, 264, 268, 278, 281, 301, 303, 308, 310, 312, 333, 338, 343, 352, 372, 374, 377, 381, 405, 410, 416, 419, 433, 456, 459, 466, 485, 488, 510, 511, 524, 528, 533, 550, 553, 562, 584, 588, 635, 643, 670, 672], "ζ = 1/3": [-36, 86, 88, 122, 127, 146, 151, 151, 159, 165, 169, 173, 177, 190, 219, 221, 237, 237, 242, 259, 267, 271, 279, 293, 303, 304, 305, 311, 331, 338, 345, 351, 376, 378, 379, 383, 404, 404, 417, 422, 436, 457, 464, 468, 479, 484, 515, 517, 524, 529, 535, 548, 554, 561, 584, 587, 635, 651, 670, 672], "ζ = 1/2": [26, 26, 116, 116, 144, 144, 148, 148, 161, 163, 169, 169, 175, 175, 216, 218, 240, 240, 248, 249, 266, 268, 278, 279, 298, 300, 308, 308, 330, 334, 350, 350, 381, 381, 384, 384, 403, 403, 419, 426, 444, 446, 468, 470, 472, 477, 520, 521, 525, 526, 542, 546, 558, 559, 585, 585, 643, 644, 670, 672]}, "(0, 0, ζ)": {"ζ = 0": [0, 0, 0, 115, 130, 146, 150, 151, 168, 183, 186, 194, 197, 202, 215, 228, 230, 236, 262, 272, 275, 283, 283, 297, 306, 309, 313, 332, 340, 342, 343, 354, 355, 362, 371, 377, 387, 410, 416, 422, 423, 448, 473, 474, 478, 497, 499, 507, 514, 517, 535, 536, 549, 550, 561, 590, 626, 667, 672, 694], "ζ = 1/4*": [45, 51, 84, 113, 129, 135, 142, 154, 161, 174, 183, 192, 196, 202, 208, 232, 240, 244, 264, 269, 272, 280, 283, 291, 302, 313, 323, 328, 333, 340, 343, 354, 362, 366, 371, 378, 387, 412, 413, 414, 423, 444, 476, 477, 489, 496, 499, 508, 511, 520, 527, 538, 547, 552, 559, 578, 637, 664, 688, 702], "ζ = 1/2": [86, 86, 98, 98, 131, 131, 152, 152, 162, 162, 176, 176, 193, 193, 218, 218, 256, 256, 265, 265, 272, 272, 282, 282, 314, 314, 321, 321, 339, 339, 342, 342, 370, 370, 376, 376, 394, 394, 413, 413, 433, 433, 481, 481, 491, 491, 506, 506, 516, 516, 531, 531, 548, 548, 564, 564, 654, 654, 705, 705]}}, "density_of_states": {"bin_width_cm-1": 40, "percent_of_modes": [0, 1, 5, 9, 7, 7, 10, 8, 7, 8, 7, 7, 5, 8, 5, 1, 4, 2], "percent_imaginary": 0.1}, "mean_frequency_cm-1": null, "zero_point_energy_meV_per_atom": null, "vibrational_entropy_J_per_K_mol_atoms": null, "isochoric_heat_capacity_J_per_K_mol_atoms": null}, "ground_state": {"method": "r²SCAN+U", "program": "our DFT code", "energy_above_hull_meV_per_atom": 26, "magnetic_order": "antiferromagnetic"}, "notes_on_the_results": {"notes": ["The force constants are from frozen waves at 8 distinct wavevectors, on a superlattice that is at least 10 Å across. One more wave was calculated, where the interpolation was imaginary.", "There are imaginary modes at 1 of the 9 wavevectors that were calculated. The lowest calculated mode is 36i cm⁻¹ at q = (0, 1/3, 0). It has 41% of its kinetic energy on Y, 33% on O, 15% on Cr and 11% on Mn, and moves the atoms mostly along a. O moves furthest. So the crystal would distort at 0 K, unless zero-point motion prevents it. Heat can make such a structure stable, which harmonic phonons can't show.", "The sums over the modes don't count as values, since they need every mode to be real. With every imaginary mode taken as a real one of the same size, the sums over the zone give a mean frequency of 352 cm⁻¹, a zero-point energy of 65.5 meV per atom, and at 298 K an entropy of 18.3 and a heat capacity of 19.3 J/(K·mol of atoms). The lowest gap in the spectrum runs from 591 to 617 cm⁻¹.", "The forces are those of its calculated antiferromagnetic order at 0 K.", "The dispersion's lines are in the reciprocal axes of the conventional cell, and run from Γ up to the wave that doubles the primitive cell. A point with * is interpolated, which is least sure for the lowest branches, and can make a real mode imaginary. At ζ = 0 the longitudinal modes have their shift for that direction. Here the interpolation may well make the lowest modes too soft.", "The remaining notes are on the crystal's structure and ground state.", "Another structure of this formula, one from the Materials Project in space group P2_1/c too but with its atoms arranged differently, lies 17 meV per atom below the crystal."]}, "run_times": {"this_property": ["Our DFT code, r²SCAN+U single point, 334 runs (spin-polarised): from 61 s (40 atoms, 4×4×4 k-mesh) to 9.1 min (120 atoms, 20 k-points) on 16 vCPUs, summing to 19 h.", "Our DFT code, PBEsol+U single point, 3 runs (40 atoms, spin-polarised): from 19 s (3×3×3 k-mesh) to 46 s (100 k-points) on 16 vCPUs (AMD EPYC), summing to 91 s.", "Our DFT code, PBEsol+U search for the lowest filling of the orbitals (40 atoms, 9 k-points, spin-polarised, light settings): 25 s on 4 vCPUs (AMD EPYC).", "Our DFT code, PBEsol+U relaxation (40 atoms, 3×3×3 k-mesh, spin-polarised, 6 steps): 35 s on 16 vCPUs (AMD EPYC).", "Our DFT code, PBEsol+U single point with band energies, 3 runs (40 atoms, 100 k-points, spin-polarised): from 98 s (bands at 27 k-points) to 2.2 min (bands at 68 k-points) on 16 vCPUs (AMD EPYC), summing to 5.6 min.", "Our DFT code, PBEsol+U DFPT permittivity and Born charges with their ground state (40 atoms, 60 k-points, 96-point k-mesh for the field's response in a reduced basis, spin-polarised): 16 min on 32 vCPUs (AMD EPYC).", "phonopy, phonon spectrum and thermal properties from given force constants (20 atoms): 5 s on 4 vCPUs (AMD EPYC).", "phonopy, phonon density of states from given force constants (20 atoms): 4 s on 4 vCPUs (AMD EPYC).", "phonopy, phonon dispersion from given force constants (20 atoms): 2 s on 4 vCPUs (AMD EPYC).", "Together these used 319 vCPU-hours."]}}